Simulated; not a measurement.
{"reaction": "[As(C₂O₄)(OH)₄]⁻ + 2 H⁺ + 2 e⁻ ⇌ [As(C₂O₄)(OH)₂]⁻ + 2 H₂O", "what": "Reduction of As(V) with 1 × oxalate, at a net charge of −1, to As(III), with a proton for each electron", "ligand": {"name": "oxalate", "as_a_neutral_molecule": "C₂H₂O₄", "SMILES_without_its_movable_protons,_and_with_its_donors_numbered": "[O-:1]C(=[O:2])C([O-:3])=[O:4]"}, "about": "An equilibrium in water at 25 °C and infinite dilution, of the sort that decides what wet etches, cleans and polishes dissolve and keep in solution. A complex here has one central atom, and is given in its lowest form found, with whatever number of bound waters that has. Ions and ligands are crossed to fill series, so many of these species would really precipitate, polymerise or react further, or form too slowly to be seen, and none of that is considered.", "series": ["Reduction of M(V) with 1 × oxalate, at a net charge of −1, to M(III), with a proton for each electron", "Reduction of As(V) with 1 × L, at a net charge of −1, to As(III), with a proton for each electron", "Reduction of As(V) with n × oxalate, at a net charge of −1, to As(III), with a proton for each electron", "Reduction of As(V) with 1 × oxalate, at a net charge of q, to As(III), with a proton for each electron"], "method": {"solvent": "There are two models of the water, both inside a continuum. The fuller one gives each solute 12 explicit outer waters, beyond any that are bound to its centre. The other has no outer waters. The continuum has no hydrogen bonds, and hydrates small or highly charged ions too weakly, so without outer waters a reaction that neutralises charge is often too favourable by many powers of ten.", "structures": "The learned potential OrbMol-v2, with a cheap continuum and corrections from DFT, searched the number of bound waters, the donors, the protons' places, the shape and the conformation. The lowest forms were then relaxed in B3LYP-D4 by PySCF, in C-PCM water with SMD's radii, with def2-SVP on H to F, def2-TZVP on heavier atoms (less the main groups' f functions), and diffuse functions on N, chalcogens and halogens. They were ranked by their free energy in ωB97M-V, the main method, less 8 kJ/mol for each bound water, which is our estimate of its gain from outer waters. The lowest was given outer waters, as were any close second and any likely form with one or two more bound waters, which may last only among outer ones. The lowest of those was then taken, by that method and the potential's vibrations, or by DFT's own where those were in doubt. It's used in every method. The model with no outer waters uses the form from which that cluster was begun, which needn't be its own lowest. Except under its clusters, a species is described below as it is with no outer waters.", "outer_waters": "The learned potential searched about 250 arrangements of the outer waters on that form, and B3LYP-D4 relaxed the whole of the likeliest cluster in which the solute keeps its protons and ligands. Its vibrations are from one-sided differences of DFT's forces, less the potential's estimate of their anharmonic error. A solute X has the chemical potential of X(H₂O)₁₂, less that of (H₂O)₁₂ at a twelfth of the liquid's concentration. One minimum so stands for the liquid's many arrangements. Bound waters may come off as it relaxes, which leaves more than 12 outer ones, and those further ones are subtracted at water's own chemical potential. The solute's conformation isn't searched again among the waters, so it may keep an inner hydrogen bond that they would really open. A free ligand, or an ion with only water's ligands, usually has the mean of two or three independent searches. Any CCSD(T) value with outer waters is ωB97M-V's, plus what CCSD(T) changes in the reaction without them, in which each proton is for this counted as H₃O⁺ less H₂O. There is none if a species has another form among the waters.", "free_energies": "All methods share the terms for nuclear motion: a rigid rotor with B3LYP-D4's unscaled harmonic vibrations, from differences of its forces, with Grimme's free-rotor entropy for modes under about 100 cm⁻¹. Small imaginary wavenumbers, which waters' nearly free turns often give, count as real. The terms include the spin's multiplicity and the symmetry number, which for a complex and its clusters is that of its donors on the nearest ideal polyhedron, halved if it's chiral and its ligand isn't. A linear complex has the whole molecule's, if that is larger. Other forms, conformers and orbital degeneracy aren't counted. Solutes are at 1 mol/L, and water is the pure liquid.", "energies": "Final energies are single points by PySCF, in the def2-TZVPD basis with density fitting, in SMD's continuum of water at 25 °C, with SMD18's radii for Br and I and at least 2 Å for each metal. Elements past Kr have def2's scalar-relativistic core potentials, and there is no other relativity, no spin–orbit coupling and no counterpoise correction. The second continuum is C-PCM, with 1.2 times the van der Waals radii (1.32 Å for H, and at least 2.4 Å for metals) and no surface tensions. The values in a vacuum are on the same structures. There most ions with two or more negative charges don't bind their last electrons, which only the basis holds in. CCSD(T) is a composite estimate of its basis limit in a vacuum, with ωB97M-V's solvation energy added: Hartree–Fock in quadruple zeta, MP2's correlation extrapolated from triple and quadruple zeta (both by PySCF), and Psi4's DLPNO-CCSD(T) less its local MP2 in triple zeta, with its normal cut-offs, but for a tight one on pairs and looser ones on triples. The bases are jun-cc-pV(n+d)Z for H, B to F and Al to Cl, cc-pwCVnZ for the d block, and aug-cc-pwCVnZ less its highest diffuse shell for the heavier p block, with core potentials from Cu on. The d block's outer cores and the heavier p block's d shells are correlated, and other cores are frozen. On 14 small reactions of ours, the local approximation was 0.014 eV (0.6% of their mean size) from canonical CCSD(T) on average, and at most 0.04 eV (3%), and bound every complex a little too weakly.", "water": "With outer waters, a water molecule's chemical potential is the step from (H₂O)₁₂ to (H₂O)₁₃, by the means of about 16 searches of each. Without them, it's that of one molecule in the continuum, at 55.34 mol/L.", "electrons": "The electron is at the standard hydrogen electrode, with H₂ gas at 1 bar calculated in the same method.", "properties": "Charges, spins and Wiberg's bond orders are of ωB97M-V's orbitals in SMD, in intrinsic atomic orbitals that are built on the free atoms' Hartree–Fock orbitals. The frontier levels are that calculation's too, where the lowest empty one is often a diffuse state, and the dipole is about the centre of mass.", "tests": "Of 464 species that were searched again with twice the starts, 13 came out over 14 kJ/mol lower with outer waters, which is 2.5 powers of ten in a constant, and 13 as much higher. The largest fall was 25 kJ/mol. Of 925 searches of outer waters on ions that had several, 1 ended over 25 kJ/mol above their middle one, or the lower of two. Such a stray is left out, but wouldn't be noticed in a complex with a ligand, which nearly always has only one. In 189 reactions with no outer waters, ωB97M-V/def2-QZVPPD was 2.9 kJ/mol from the main method on average (4.2% of their free energies' mean size). In 189 reactions with no outer waters, ωB97M-V by Psi4 was 0.9 kJ/mol from the main method on average (1.3% of their free energies' mean size).", "runs": "The runs below include those on rival forms, whose warnings needn't apply to the forms that are used."}, "results": [{"model": "with 12 outer waters", "equation": "[As(C₂O₄)(OH)₄]⁻ + 2 H⁺ + 2 e⁻ ⇌ [As(C₂O₄)(OH)₂]⁻ + 2 H₂O", "known_error": "Against 76 potentials that were measured, or follow from measured constants, ωB97M-V's values with 12 outer waters were 0.20 V off on average (34% of their mean size), with a mean error of +0.12. The other methods' average misses were: PBE0-D3(BJ) 0.19, r²SCAN-D4 0.31, CCSD(T) 0.08 (on 12). Between like-charged cases that differ only in the ion or the ligand, the 104 changes were off by 35% of their measured mean size, and 96% of the 83 of 0.2 V or more had the right sign. Within one oxidation state, the 46 changes were off by 14% of their measured mean size, and 100% of the 35 of 0.2 V or more had the right sign. The check of ωB97M-V, whose marks were 0.3 V, 50% and 85%, was passed. For the 6 with this case's charges, the mean error was +0.17, with a standard deviation of 0.39. For the 4 with this ion, the mean error was −0.14. Too few have this ligand to give an error for those.", "scatter": "Independent searches of one solute's outer waters scatter by about 6 kJ/mol, which here is a standard deviation of about 0.04 in the value.", "standard potential against the hydrogen electrode, in V": {"ωB97M-V": 0.5, "PBE0-D3(BJ)": 0.55, "r²SCAN-D4": 0.41, "CCSD(T)": 0.66}, "agreement": "The 4 methods agree in sign, and span 0.25, or 50% of ωB97M-V's value. They share the structures and the model of the water, whose errors aren't in that spread."}, {"model": "with no outer waters", "equation": "[As(C₂O₄)(OH)₄]⁻ + 2 H⁺ + 2 e⁻ ⇌ [As(C₂O₄)(OH)₂]⁻ + 2 H₂O", "known_error": "Against 76 potentials that were measured, or follow from measured constants, ωB97M-V's values with no outer waters were 0.47 V off on average (83% of their mean size), with a mean error of +0.43. The other methods' average misses were: PBE0-D3(BJ) 0.36, r²SCAN-D4 0.27, LC-ωPBE-D3(BJ) 0.44, CCSD(T) 0.29 (on 12). Between like-charged cases that differ only in the ion or the ligand, the 104 changes were off by 29% of their measured mean size, and 99% of the 83 of 0.2 V or more had the right sign. Within one oxidation state, the 46 changes were off by 18% of their measured mean size, and 100% of the 35 of 0.2 V or more had the right sign. The check of ωB97M-V, whose marks were 0.3 V, 50% and 85%, was missed. For the 6 with this case's charges, the mean error was +0.29, with a standard deviation of 0.45. For the 4 with this ion, the mean error was −0.11. Too few have this ligand to give an error for those.", "standard potential against the hydrogen electrode, in V": {"ωB97M-V": 0.54, "PBE0-D3(BJ)": 0.53, "r²SCAN-D4": 0.39, "LC-ωPBE-D3(BJ)": 0.45, "CCSD(T)": 0.7}, "agreement": "The 5 methods agree in sign, and span 0.31, or 57% of ωB97M-V's value. They share the structures and the model of the water, whose errors aren't in that spread.", "in_another_continuum": {"ωB97M-V in C-PCM": 0.44}}], "change_per_unit_of_pH_V": -0.059, "free_energy's_parts_kJ_per_mol, with H₂ as the reductant": {"ωB97M-V energy in a vacuum": 10.2, "ωB97M-V SMD solvation": -93.9, "B3LYP-D4 nuclear motion, with spin and symmetry": -20.6, "total with no outer waters": -104.3, "ωB97M-V change to the model with outer waters": 7.5, "total with 12 outer waters": -96.8}, "species": [{"species": "[As(C₂O₄)(OH)₄]⁻", "spin": "singlet", "coordination_number": 6, "shape": "octahedral", "opposite_each_other": ["OH and OH", "OH and carboxyl O of C₂O₄", "OH and carboxyl O of C₂O₄"], "bonds_to_the_centre": [{"donor": "carboxyl O of C₂O₄", "B3LYP-D4_lengths_Å": [1.966, 1.967], "ωB97M-V_bond_orders": [0.43, 0.43]}, {"donor": "OH", "B3LYP-D4_lengths_Å": [1.8, 1.801, 1.816, 1.816], "ωB97M-V_bond_orders": [0.68, 0.68, 0.67, 0.67]}], "ωB97M-V_charges_e": {"As": 2.11, "C₂O₄": -1.28, "OH, on average": -0.46}, "most_positive_proton": {"on": "O", "ωB97M-V_charge_e": 0.412, "B3LYP-D4_bond_length_Å": 0.971}, "ωB97M-V_levels_eV": {"highest filled": -10.352, "lowest empty": 0.595}, "ωB97M-V_dipole_D": 10.51, "ωB97M-V_SMD_solvation_energy_kJ_per_mol": -265.9, "CCSD_T1_diagnostic": 0.0156, "B3LYP-D4_zero_point_energy_kJ_per_mol": 216.1, "symmetry_number": 2, "searched": {"relaxations by the learned potential": 220, "constitutions ranked by DFT": 20, "forms that DFT began to relax": 9}, "B3LYP-D4_harmonic_wavenumbers_cm⁻¹": "68 80 141 174 177 220 246 252 263 285 293 301 310 316 340 344 360 482 553 581 608 622 630 632 795 846 909 1000 1018 1031 1036 1283 1372 1735 1754 3764 3765 3768 3770", "B3LYP-D4_atoms_Å": "As 0.000 0.000 0.000; O -1.654 -0.731 0.773; C -1.605 -1.040 2.032; O -2.532 -1.497 2.680; C -0.216 -0.772 2.674; O 0.644 -0.276 1.838; O 0.005 -1.016 3.848; O -0.465 1.652 0.592; O 0.383 -1.732 -0.387; O 1.665 0.490 -0.478; O -0.880 0.290 -1.544; H -1.039 2.065 -0.075; H 1.318 -1.787 -0.648; H 1.760 1.448 -0.350; H -0.817 -0.507 -2.096", "its_clusters_with_outer_waters": [{"hydrogen_bonds_given_to_the_outer_waters": 3, "hydrogen_bonds_taken_from_them": 6, "ωB97M-V_charge_on_them_e": -0.1, "B3LYP-D4_bonds_to_the_centre_Å": {"carboxyl O of C₂O₄": [1.946, 1.98], "OH": [1.784, 1.805, 1.806, 1.832]}, "ωB97M-V_chemical_potential_less_that_with_no_outer_waters_kJ_per_mol": 1.8}], "the_first_cluster's_B3LYP-D4_atoms_Å": "As 0.000 0.000 0.000; O -1.083 -0.479 1.587; C -0.560 -0.163 2.730; O -1.101 -0.289 3.817; C 0.881 0.401 2.600; O 1.296 0.459 1.376; O 1.541 0.744 3.570; O -0.584 1.714 0.278; O 0.618 -1.695 0.033; O 1.213 0.490 -1.246; O -1.402 -0.391 -1.031; H -1.285 1.942 -0.353; H 1.596 -1.727 -0.138; H 0.953 1.325 -1.724; H -1.153 -1.088 -1.707; O -1.901 1.579 -2.975; H -1.044 2.061 -2.935; H -1.812 0.904 -2.267; O 1.102 3.686 1.165; H 0.538 2.941 0.849; H 1.959 3.271 1.432; O -1.798 -0.331 -4.941; H -1.824 0.437 -4.314; H -1.136 -0.092 -5.606; O 1.233 4.898 -1.265; H 1.259 4.521 -0.347; H 2.131 5.222 -1.433; O 3.776 0.852 -0.261; H 4.334 1.207 -0.970; H 2.862 0.829 -0.633; O 3.461 2.476 2.011; H 3.019 1.882 2.646; H 3.638 1.904 1.228; O -0.084 4.124 3.635; H 0.330 4.019 2.746; H -0.508 4.994 3.608; O 0.649 2.684 -2.703; H 1.191 2.685 -3.506; H 0.876 3.524 -2.220; O -0.795 -2.088 -3.032; H 0.181 -1.989 -3.093; H -1.142 -1.536 -3.772; O 0.708 -3.047 2.462; H 0.647 -2.564 1.607; H 1.546 -3.530 2.406; O 3.301 -1.959 -0.531; H 3.644 -1.055 -0.366; H 3.083 -1.951 -1.486; O 1.954 -1.485 -2.975; H 2.333 -1.122 -3.789; H 1.700 -0.702 -2.426"}, {"species": "[As(C₂O₄)(OH)₂]⁻", "spin": "singlet", "coordination_number": 4, "shape": "seesaw", "opposite_each_other": ["OH and carboxyl O of C₂O₄"], "bonds_to_the_centre": [{"donor": "carboxyl O of C₂O₄", "B3LYP-D4_lengths_Å": [1.939, 2.452], "ωB97M-V_bond_orders": [0.57, 0.17]}, {"donor": "OH", "B3LYP-D4_lengths_Å": [1.8, 1.836], "ωB97M-V_bond_orders": [0.83, 0.77]}], "ωB97M-V_charges_e": {"As": 1.39, "C₂O₄": -1.49, "OH, on average": -0.45}, "most_positive_proton": {"on": "O", "ωB97M-V_charge_e": 0.407, "B3LYP-D4_bond_length_Å": 0.972}, "ωB97M-V_levels_eV": {"highest filled": -9.544, "lowest empty": 1.033}, "ωB97M-V_dipole_D": 14.29, "ωB97M-V_SMD_solvation_energy_kJ_per_mol": -298.1, "CCSD_T1_diagnostic": 0.0172, "B3LYP-D4_zero_point_energy_kJ_per_mol": 137.1, "symmetry_number": 0.5, "searched": {"relaxations by the learned potential": 220, "constitutions ranked by DFT": 19, "forms that DFT began to relax": 9}, "other_forms": [{"form": "[As(C₂O₄)(OH)₂]⁻", "spin": "singlet", "shape": "trigonal pyramidal", "donors": {"carboxyl O of C₂O₄": 1, "OH": 2}, "free_energy_above_it_with_no_outer_waters_kJ_per_mol": {"ωB97M-V": 4.2, "PBE0-D3(BJ)": 2.7, "r²SCAN-D4": 2.9, "LC-ωPBE-D3(BJ)": 2.9}}, {"form": "[AsO(C₂O₄)]⁻", "spin": "singlet", "shape": "trigonal pyramidal", "donors": {"carboxyl O of C₂O₄": 2, "O": 1}, "free_energy_above_it_with_no_outer_waters_kJ_per_mol": {"ωB97M-V": 13.0, "PBE0-D3(BJ)": 11.6, "r²SCAN-D4": 11.8, "LC-ωPBE-D3(BJ)": 11.7}}], "B3LYP-D4_harmonic_wavenumbers_cm⁻¹": "50 71 114 154 165 190 242 270 284 298 350 485 491 556 586 626 774 851 894 948 971 1264 1414 1660 1715 3738 3767", "B3LYP-D4_atoms_Å": "As 0.000 0.000 0.000; O -1.987 1.424 0.197; C -1.683 2.498 0.784; O -2.416 3.473 1.019; C -0.195 2.591 1.264; O 0.569 1.556 1.008; O 0.226 3.579 1.845; O 1.594 -0.805 0.426; O -0.825 -0.839 1.362; H 2.215 -0.703 -0.316; H -0.177 -1.362 1.867", "forms_compared_with_outer_waters": {"about": "Each is from its own search, and as DFT left it. Their free energies are by ωB97M-V and the learned potential's vibrations, and are unsure by about 10 kJ/mol. ", "forms": [{"form": "[As(C₂O₄)(OH)₂]⁻", "spin": "singlet", "shape": "seesaw", "donors": {"carboxyl O of C₂O₄": 2, "OH": 2}, "free_energy_kJ_per_mol": 0}, {"form": "[As(C₂O₄)(OH)₂]⁻", "spin": "singlet", "shape": "trigonal pyramidal", "donors": {"carboxyl O of C₂O₄": 1, "OH": 2}, "free_energy_kJ_per_mol": 6}]}, "its_clusters_with_outer_waters": [{"hydrogen_bonds_given_to_the_outer_waters": 2, "hydrogen_bonds_taken_from_them": 7, "ωB97M-V_charge_on_them_e": -0.22, "B3LYP-D4_bonds_to_the_centre_Å": {"carboxyl O of C₂O₄": [1.943, 2.64], "OH": [1.772, 1.82]}, "ωB97M-V_chemical_potential_less_that_with_no_outer_waters_kJ_per_mol": -8.8}], "the_first_cluster's_B3LYP-D4_atoms_Å": "As 0.000 0.000 0.000; O -1.809 1.802 -0.671; C -1.864 2.620 0.278; O -2.741 3.490 0.486; C -0.699 2.530 1.309; O 0.034 1.455 1.288; O -0.485 3.442 2.100; O 1.234 -0.854 1.031; O -1.408 -0.861 0.644; H 2.154 -0.578 0.742; H -1.300 -1.298 1.552; O 1.990 2.763 3.384; H 1.134 3.068 3.016; H 1.844 1.798 3.549; O 3.662 0.014 0.325; H 4.371 -0.429 0.816; H 3.666 0.953 0.649; O -3.891 1.250 -2.361; H -3.100 1.446 -1.800; H -3.882 0.288 -2.476; O -1.328 -2.066 2.982; H -1.217 -1.368 3.669; H -0.472 -2.551 2.949; O 1.523 0.065 3.732; H 0.617 0.076 4.115; H 1.393 -0.251 2.814; O -3.423 4.105 3.081; H -3.150 3.965 2.142; H -4.369 4.311 3.037; O -1.065 0.059 4.736; H -1.219 -0.103 5.678; H -1.814 0.643 4.430; O -3.903 0.121 1.531; H -4.348 0.790 0.961; H -3.066 -0.110 1.078; O -3.176 1.422 3.831; H -3.226 2.383 3.622; H -3.445 0.963 2.996; O 3.513 2.604 1.129; H 4.367 3.023 1.312; H 2.992 2.692 1.971; O -5.150 2.120 0.000; H -4.931 1.771 -0.891; H -4.413 2.748 0.169; O 1.116 -3.232 2.395; H 1.787 -3.181 3.092; H 1.244 -2.413 1.860"}], "run_times": ["a search by a learned potential (OrbMol-v2, with a cheap continuum), with single points and forces by B3LYP-D4 in C-PCM water in PySCF, 2 runs (14 to 18 atoms): 231 to 242 s each on 16 vCPUs (AMD EPYC).", "relaxation of the likeliest forms by B3LYP-D4 in C-PCM water, in PySCF, 2 runs (14 to 18 atoms): 395 to 412 s each on 8 vCPUs (AMD EPYC, Intel Xeon).", "a search by a learned potential (OrbMol-v2, with a cheap continuum), with single points by B3LYP-D4 in C-PCM water in PySCF (3 atoms): 18 s on 8 vCPUs (AMD EPYC).", "relaxation of the likeliest forms by B3LYP-D4 in C-PCM water, in PySCF (3 atoms): 17 s on 4 vCPUs (AMD EPYC).", "vibrations by B3LYP-D4 in C-PCM water, in PySCF, 5 runs (2 to 11 atoms): 5 to 444 s each on 4 vCPUs (AMD EPYC, Intel Xeon).", "def2-TZVPD single points in PySCF, in four functionals in SMD water, and in ωB97M-V also in C-PCM and a vacuum, 9 runs (2 to 15 atoms): 5 to 596 s each on 4 vCPUs (AMD EPYC, Intel Xeon).", "vibrations by B3LYP-D4 in C-PCM water, in PySCF (15 atoms): 280 s on 16 vCPUs (Intel Xeon).", "a search of outer waters by a learned potential (OrbMol-v2, with a cheap continuum), 3 runs (47 to 51 atoms): 821 to 1,092 s each on 32 vCPUs (AMD EPYC).", "relaxation with outer waters by B3LYP-D4 in C-PCM water, in PySCF, 3 runs (47 to 51 atoms): 606 to 1,356 s each on 16 vCPUs (AMD EPYC).", "vibrations with outer waters by B3LYP-D4 in C-PCM water, in PySCF, 4 runs (47 to 51 atoms): 1,188 to 2,569 s each on 32 vCPUs (AMD EPYC, Intel Xeon).", "def2-TZVPD single points in PySCF, in three functionals in SMD water (51 atoms): 584 s on 32 vCPUs (AMD EPYC).", "def2-TZVPD single points in PySCF, in three functionals in SMD water, 2 runs (47 atoms): 1,017 to 1,062 s each on 16 vCPUs (AMD EPYC, Intel Xeon).", "relaxation by B3LYP-D4 in C-PCM water, in PySCF (2 atoms): 17 s on 4 vCPUs (AMD EPYC)."]}